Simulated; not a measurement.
{"formula": "C16H28N2NiO10S4", "space_group": "P-1", "property": "spin–orbit splittings at the band edges", "method": {"name": "r²SCAN with spin–orbit coupling", "program": "dft", "known_error": "In our tests on 11 semiconductors with no atom heavier than tellurium, r²SCAN's split-off energies were typically 5% under the measured ones (in Carrier and Wei, arXiv:cond-mat/0403409), while its gaps are usually too narrow, and its spin splittings have had only one test against measurement (Sakano et al., arXiv:1205.3005)."}, "notes": ["The bands, and so the gap, were made self-consistent with spin–orbit coupling, with no atom moved.", "The crystal has an inversion, which with time reversal keeps every level twofold, so no band's spins are split.", "Coordinates of k are in the reciprocal axes of the conventional cell."], "caution": "Some of these results are doubtful; see the notes after them.", "values": {"r²SCAN_gap_without_the_coupling_eV": 0.98, "r²SCAN_gap_with_the_coupling_eV": 0.95, "valence_top_at": "Γ", "conduction_bottom_at": "zone-boundary point k = (0.5, −0.5, 0.5)", "valence_spin_splitting_meV": 0, "valence_spin_splitting_coefficient_α_eV_Å": 0, "conduction_spin_splitting_meV": 0, "conduction_spin_splitting_coefficient_α_eV_Å": 0}, "structure": {"cell": {"a": 5.994, "b": 8.304, "c": 12.509, "alpha": 104.06, "beta": 95.77, "gamma": 107.36}, "sites": [["N", "2i", 0.2689, 0.3676, 0.817], ["H", "2i", -0.0112, 0.0568, 0.6724], ["H", "2i", -0.0046, 0.438, 0.7461], ["H", "2i", 0.0092, 0.66, 0.6454], ["H", "2i", 0.0929, 0.7198, 0.1792], ["H", "2i", 0.0966, 0.1335, 0.4963], ["H", "2i", 0.1024, 0.3498, 0.5559], ["H", "2i", 0.2211, 0.8665, 0.3867], ["H", "2i", 0.2146, 0.827, 0.7273], ["H", "2i", 0.306, 0.4666, 0.8924], ["H", "2i", 0.2984, 0.2613, 0.8379], ["H", "2i", 0.3468, 0.7429, 0.5815], ["H", "2i", 0.3809, 0.54, 0.2073], ["H", "2i", 0.414, 0.1671, 0.6496], ["H", "2i", 0.4214, 0.5484, 0.7316], ["Ni", "1a", 0, 0, 0], ["C", "2i", 0.0351, 0.8268, 0.3469], ["C", "2i", 0.017, 0.3191, 0.7613], ["C", "2i", 0.1303, 0.235, 0.5754], ["C", "2i", 0.3036, 0.7607, 0.0247], ["C", "2i", 0.3895, 0.286, 0.6342], ["C", "2i", 0.4303, 0.9316, 0.1188], ["C", "2i", 0.4373, 0.6564, 0.4401], ["C", "2i", 0.4414, 0.4281, 0.7451], ["O", "2i", 0.1804, 0.7167, 0.6685], ["O", "2i", 0.2827, 0.5116, 0.4145], ["O", "2i", 0.3898, 0.6416, 0.0143], ["O", "2i", 0.3836, 0.0559, 0.8216], ["O", "2i", 0.4693, 0.7806, 0.5339], ["S", "2i", 0.0438, 0.7456, 0.9448], ["S", "2i", 0.2998, 0.0911, 0.1366]], "relaxed_in": "r²SCAN+rVV10", "starting_structure": "a measured one from the Crystallography Open Database"}, "ground_state": {"method": "r²SCAN+rVV10", "program": "dft", "energy_above_hull_meV_per_atom": 133, "magnetic_order": "none"}, "notes_on_the_results": {"notes": ["Without the coupling, the valence edge at Γ has three levels within 304 meV. With it, the second pair of levels there lies 135 meV lower than the first, and the third 358 meV lower. The closest fit to one threefold level has a split-off energy of 164 meV. That doesn't count as a value, since levels so far apart may be unrelated, and fit by chance.", "Without the coupling, the conduction edge isn't a threefold level that lies clear of the other bands, so it gets no split-off energy.", "The remaining notes are on the crystal's structure and ground state.", "Its volume ends 6% smaller than in the measured structure from which it began. The calculation leaves out thermal and zero-point expansion.", "In our tests on crystals of molecules, so narrow a gap in r²SCAN+rVV10 was typically 40 to 50% narrower than HSE06's."]}, "run_times": {"this_property": ["r²SCAN single point, 2 runs (61 atoms): 13 s (24 k-points) and 22 s (80 k-points) on 16 vCPUs (Intel Xeon).", "r²SCAN single point with band energies, 3 runs (61 atoms, 48 k-points): from 15 s (bands at 51 k-points) to 55 s (bands at 141 k-points) on 16 vCPUs, summing to 86 s.", "r²SCAN+SOC single point with band energies (61 atoms, 30 k-points, with a search for the band edges over many further k-points): 46 s on 16 vCPUs (Intel Xeon).", "Together these used 45 vCPU-minutes."]}}